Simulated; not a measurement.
{"formula": "ZrSnO3", "space_group": "R-3", "property": "refractive index and optical absorption", "method": {"name": "r²SCAN+rVV10 by independent particles, moved to HSE06's gap, without excitons, local fields, phonons or spin–orbit coupling", "program": "dft", "known_error": "In our tests on 54 crystals with direct gaps over 1.2 eV, it missed the refractive index measured below the gap by 3% on average, while Abbe numbers were about a quarter too high, and absorption near the edge was often only half the measured."}, "notes": ["Local fields would lower the index and the absorption most for light polarised perpendicular to its layers. In our tests on four layered semiconductors, that index less the one within the layers was 0.2 to 0.6 too high, so a large birefringence may be half the real one, and a small one many times too small or of the wrong sign.", "The onsets share the error of HSE06's gap. In our tests on 31 oxides and halides of Zn, Cd, Ga, In, Ge, Sn or Sb, HSE06's gap was nearly always narrower than the measured one, by 0.55 eV on average.", "The remaining notes are on the crystal's structure and ground state.", "The gap in r²SCAN+rVV10 is typically 20 to 30% too narrow, by our tests."], "caution": "Some of these results are doubtful; see the notes after them.", "values": {"refractive_index_at_long_wavelengths": 2.12, "electronic_permittivity": 4.51, "refractive_index_at_589_nm": 2.22, "refractive_index_at_589_nm_by_polarisation": {"across c": 2.27, "along c": 2.11}, "birefringence_at_long_wavelengths": 0.142, "birefringence_at_589_nm": 0.165, "abbe_number": 16, "onset_of_direct_absorption_at_1_per_μm_eV": 3.8, "onset_above_band_gap_eV": 0.86, "onset_of_direct_absorption_at_10_per_μm_eV": 3.96, "direct_absorption_at_589_nm_per_μm": 0, "efficiency_of_an_ideal_solar_cell_0.5_μm_thick_by_direct_absorption_percent": 0.2}, "structure": {"cell": {"a": 5.425, "c": 20.283}, "sites": [["Zr", "6c", 0, 0, 0.1677], ["Sn", "6c", 0, 0, 0.392], ["O", "18f", 0.0017, 0.3425, 0.5542]], "relaxed_in": "r²SCAN+rVV10", "starting_structure": "a calculated one from the Alexandria database"}, "ground_state": {"method": "r²SCAN+rVV10", "program": "dft", "energy_above_hull_meV_per_atom": 165, "magnetic_order": "none"}, "notes_on_the_results": {"notes": ["Every transition is moved up by 0.62 eV, which makes the least direct gap 3.80 eV, as in HSE06. The band gap in HSE06 is 2.94 eV, and without phonons nothing is absorbed between the two.", "The transition across r²SCAN+rVV10's least direct gap, at Γ, is allowed: its Kane energy 2|p|²/m is 3.09 eV, as a mean over polarisations (4.6 across c and 0.00 along c). That is summed over the 2 transitions within about 0.03 eV of the lowest.", "Some polarisation reaches 1 per μm at 3.80 eV, and at 3.94 eV all of them do, a spread of 0.14 eV. By axis, it is first reached at 3.80 eV across c and 3.94 eV along c.", "Up to 11 eV, the mean ε₂, smoothed, has peaks of 4.4 at 4.3 eV, 5.1 at 4.8 eV and 5.9 at 6.9 eV.", "Sunlight (AM1.5G) offers 2.2 mA/cm² above the band gap of 2.94 eV, of which a film 500 nm thick on a mirror, with no reflection at its front, absorbs 0.1 by direct transitions. With only the radiative loss of a perfect absorber with that gap, a film's efficiency would be 0.2%. With so indirect a gap a real film also absorbs with a phonon's help, as silicon does, and could be far more efficient.", "Spin–orbit coupling, which is left out, narrows the least direct gap by 0.09 eV, and may move the onsets by as much."]}, "run_times": {"this_property": ["HSE06 single point with band energies (10 atoms, 81 k-points, bands at 4 k-points): 15 s on 16 vCPUs (AMD EPYC).", "r²SCAN+rVV10 single point with independent-particle optics, 2 runs (10 atoms, 100 k-points): 16 s (1 k-point for the optics, 28 empty bands) and 6.8 min (46 empty bands) on 4 vCPUs (AMD EPYC).", "Together these used 32 vCPU-minutes."]}}